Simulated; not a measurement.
{"material": "amorphous Be₀.₉Hf₀.₁O₁.₁ on GaN", "family": "amorphous insulators on GaN and silicon carbide", "design": {"channel": "GaN", "host": "Be", "guest": "Hf", "share": 0.1, "nitrogen": 0}, "what": "one periodic stack of amorphous Be₀.₉Hf₀.₁O₁.₁ and GaN(0001), with two interfaces", "formula": "Be63Ga120Hf7H18N120O86", "method": "Quenched from the melt with the learned potential PET-MAD, and partly relaxed in r²SCAN with the channel's inner planes held. The barriers use this stack's line-up, HSE06 edges for the channel, and dielectric-dependent PBE0 edges for the vibrating glass. The channel is two mirrored halves, whose backs are capped with hydrogen and face each other across a gap.", "check_against_measurements": {"summary": "Barriers for holes were compared with 18 photoemission values from three groups, mostly of simple oxides on GaN. A change of insulator within one group's values was 0.63 eV off, against 1.03 eV for predicting no change, but among the metal oxides alone it was hardly better than predicting no change. Barriers for electrons failed the same check (1.6 eV off, no better than no change), and oxynitrides, the interface's own dipole and the other properties are unchecked.", "properties": {"barrier for holes": {"bar": "missed, with an error in a change of 0.63 eV, where 0.5 was allowed and predicting no change gives 1.03", "least_change_taken_as_resolved": "0.65 eV"}}, "failed": {"barrier for electrons": "an error in a change of 1.63 eV, against a bar of 0.50 and 1.60 for predicting no change"}}, "known_limit": "Against 12 measured cases on GaN and SiC, ten of this method's conduction edges were within about 0.8 eV, as often high as low. MgO's was about 3 eV too low, and that of an oxide of Al and Ti 1.5 eV too high. So a change in the barrier for electrons between insulators was no better than predicting none.", "caveats": ["By our own rule, a cell is partly crystallised if its cations' strongest Bragg peak is over half a perfect crystal's. Glassy ones have 0.15 to 0.4 of it, and some lie between.", "The hybrid's gaps of these glasses can miss those of real films by about 2 eV either way. Silica's is 9.9 eV against a measured 8.9 (Afanas'ev and Stesmans, 2000), and MgO's barriers on GaN are 2.3 eV for holes and 0.1 for electrons, against a measured 1.2 and 2.8 (Supardan and colleagues, 2019)."], "quench_ps": 15.0, "partly_crystallised": false, "strongest_bragg_peak_of_the_cations": 0.163, "barriers_ev": {"electrons": 2.172, "holes": 2.336}, "r2scan_gap_at_one_k_point_ev": 2.304, "largest_force_left_ev_angstrom": 0.082, "structure_from_learned_potential": {"lattice_angstrom": [[9.567, 5.524, 0.0], [-9.567, 5.524, 0.0], [0.0, 0.0, 44.251]], "sites_fractional": [["Ga", 0.0101, 0.501, 0.6343], ["Ga", 0.1629, 0.8294, 0.6363], ["Ga", 0.0, 0.0057, 0.6331], ["Ga", 0.1692, 0.3311, 0.6306], ["Ga", 0.3385, 0.6611, 0.6338], ["Ga", 0.3282, 0.164, 0.6317], ["Ga", 0.5026, 0.4983, 0.6362], ["Ga", 0.6705, 0.8338, 0.6344], ["Ga", 0.4872, 0.9864, 0.6353], ["Ga", 0.6774, 0.3347, 0.6367], ["Ga", 0.8353, 0.666, 0.6357], ["Ga", 0.8312, 0.1631, 0.6322], ["N", 0.1734, 0.6692, 0.6201], ["N", 0.3276, 0.9951, 0.6197], ["N", 0.1651, 0.1662, 0.6162], ["N", 0.3382, 0.4967, 0.6184], ["N", 0.5027, 0.8305, 0.6195], ["N", 0.5065, 0.332, 0.622], ["N", 0.6683, 0.6639, 0.6209], ["N", 0.8313, 0.9984, 0.6177], ["N", 0.658, 0.1603, 0.6213], ["N", 0.8402, 0.5004, 0.6205], ["N", 0.9996, 0.8347, 0.621], ["N", 0.9994, 0.3316, 0.6189], ["Ga", 0.1679, 0.6676, 0.5758], ["Ga", 0.3324, 0.9986, 0.5757], ["Ga", 0.166, 0.1663, 0.5738], ["Ga", 0.3347, 0.5001, 0.575], ["Ga", 0.5009, 0.8334, 0.5757], ["Ga", 0.5016, 0.3338, 0.5765], ["Ga", 0.6669, 0.6664, 0.5762], ["Ga", 0.833, 0.9995, 0.5747], ["Ga", 0.6645, 0.1657, 0.5763], ["Ga", 0.8342, 0.5, 0.5761], ["Ga", 0.0002, 0.8337, 0.5763], ["Ga", 0.9998, 0.3333, 0.575], ["N", 0.0, 0.5, 0.5609], ["N", 0.1667, 0.8333, 0.5609], ["N", 0.0, 0.0, 0.5609], ["N", 0.1667, 0.3333, 0.5609], ["N", 0.3333, 0.6667, 0.5609], ["N", 0.3333, 0.1667, 0.5609], ["N", 0.5, 0.5, 0.5609], ["N", 0.6667, 0.8333, 0.5609], ["N", 0.5, 0.0, 0.5609], ["N", 0.6667, 0.3333, 0.5609], ["N", 0.8333, 0.6667, 0.5609], ["N", 0.8333, 0.1667, 0.5609], ["Ga", 0.0, 0.5, 0.5167], ["Ga", 0.1667, 0.8333, 0.5167], ["Ga", 0.0, 0.0, 0.5167], ["Ga", 0.1667, 0.3333, 0.5167], ["Ga", 0.3333, 0.6667, 0.5167], ["Ga", 0.3333, 0.1667, 0.5167], ["Ga", 0.5, 0.5, 0.5167], ["Ga", 0.6667, 0.8333, 0.5167], ["Ga", 0.5, 0.0, 0.5167], ["Ga", 0.6667, 0.3333, 0.5167], ["Ga", 0.8333, 0.6667, 0.5167], ["Ga", 0.8333, 0.1667, 0.5167], ["N", 0.1667, 0.6667, 0.5022], ["N", 0.3333, 1.0, 0.5022], ["N", 0.1667, 0.1667, 0.5022], ["N", 0.3333, 0.5, 0.5022], ["N", 0.5, 0.8333, 0.5022], ["N", 0.5, 0.3333, 0.5022], ["N", 0.6667, 0.6667, 0.5022], ["N", 0.8333, 1.0, 0.5022], ["N", 0.6667, 0.1667, 0.5022], ["N", 0.8333, 0.5, 0.5022], ["N", 0.0, 0.8333, 0.5022], ["N", 1.0, 0.3333, 0.5022], ["Ga", 0.1667, 0.6667, 0.458], ["Ga", 0.3333, 1.0, 0.458], ["Ga", 0.1667, 0.1667, 0.458], ["Ga", 0.3333, 0.5, 0.458], ["Ga", 0.5, 0.8333, 0.458], ["Ga", 0.5, 0.3333, 0.458], ["Ga", 0.6667, 0.6667, 0.458], ["Ga", 0.8333, 1.0, 0.458], ["Ga", 0.6667, 0.1667, 0.458], ["Ga", 0.8333, 0.5, 0.458], ["Ga", 0.0, 0.8333, 0.458], ["Ga", 1.0, 0.3333, 0.458], ["N", 0.0, 0.5, 0.4435], ["N", 0.1667, 0.8333, 0.4435], ["N", 0.0, 0.0, 0.4435], ["N", 0.1667, 0.3333, 0.4435], ["N", 0.3333, 0.6667, 0.4435], ["N", 0.3333, 0.1667, 0.4435], ["N", 0.5, 0.5, 0.4435], ["N", 0.6667, 0.8333, 0.4435], ["N", 0.5, 0.0, 0.4435], ["N", 0.6667, 0.3333, 0.4435], ["N", 0.8333, 0.6667, 0.4435], ["N", 0.8333, 0.1667, 0.4435], ["Ga", 0.0, 0.5, 0.3993], ["Ga", 0.1667, 0.8333, 0.3993], ["Ga", 0.0, 0.0, 0.3993], ["Ga", 0.1667, 0.3333, 0.3993], ["Ga", 0.3333, 0.6667, 0.3993], ["Ga", 0.3333, 0.1667, 0.3993], ["Ga", 0.5, 0.5, 0.3993], ["Ga", 0.6667, 0.8333, 0.3993], ["Ga", 0.5, 0.0, 0.3993], ["Ga", 0.6667, 0.3333, 0.3993], ["Ga", 0.8333, 0.6667, 0.3993], ["Ga", 0.8333, 0.1667, 0.3993], ["N", 0.1667, 0.6667, 0.3848], ["N", 0.3333, 1.0, 0.3848], ["N", 0.1667, 0.1667, 0.3848], ["N", 0.3333, 0.5, 0.3848], ["N", 0.5, 0.8333, 0.3848], ["N", 0.5, 0.3333, 0.3848], ["N", 0.6667, 0.6667, 0.3848], ["N", 0.8333, 1.0, 0.3848], ["N", 0.6667, 0.1667, 0.3848], ["N", 0.8333, 0.5, 0.3848], ["N", 0.0, 0.8333, 0.3848], ["N", 1.0, 0.3333, 0.3848], ["H", 0.3333, 1.0, 0.3618], ["H", 0.1667, 0.1667, 0.3618], ["H", 0.3333, 0.5, 0.3618], ["H", 0.5, 0.8333, 0.3618], ["H", 0.6667, 0.6667, 0.3618], ["H", 0.6667, 0.1667, 0.3618], ["H", 0.8333, 0.5, 0.3618], ["H", 0.0, 0.8333, 0.3618], ["H", 1.0, 0.3333, 0.3618], ["Ga", 0.9986, 0.4987, 0.0014], ["Ga", 0.1757, 0.8405, 0.001], ["Ga", 0.998, 0.0012, 0.001], ["Ga", 0.1641, 0.3373, 0.9997], ["Ga", 0.3402, 0.669, 0.9982], ["Ga", 0.3373, 0.1685, 0.9975], ["Ga", 0.5038, 0.5004, 0.9998], ["Ga", 0.6669, 0.837, 0.0], ["Ga", 0.5064, 0.0072, 0.0009], ["Ga", 0.6701, 0.3364, 0.0], ["Ga", 0.8405, 0.6706, 0.0], ["Ga", 0.8323, 0.1694, 0.003], ["N", 0.1706, 0.6679, 0.0128], ["N", 0.338, 0.0062, 0.015], ["N", 0.1702, 0.1698, 0.0122], ["N", 0.3363, 0.5012, 0.0137], ["N", 0.5005, 0.8364, 0.0144], ["N", 0.501, 0.3321, 0.0143], ["N", 0.6714, 0.6703, 0.0132], ["N", 0.8319, 0.0016, 0.0158], ["N", 0.6679, 0.1723, 0.0164], ["N", 0.8331, 0.5023, 0.0153], ["N", 0.0055, 0.8369, 0.0146], ["N", 0.0004, 0.3349, 0.0168], ["Ga", 0.1677, 0.6667, 0.058], ["Ga", 0.3344, 0.0017, 0.0587], ["Ga", 0.168, 0.1676, 0.0577], ["Ga", 0.3337, 0.5002, 0.0581], ["Ga", 0.4999, 0.8337, 0.0585], ["Ga", 0.5, 0.3325, 0.0583], ["Ga", 0.6674, 0.6671, 0.0581], ["Ga", 0.8328, 0.0, 0.0592], ["Ga", 0.6667, 0.1677, 0.0595], ["Ga", 0.8328, 0.4997, 0.059], ["Ga", 0.0006, 0.8335, 0.0587], ["Ga", 0.0002, 0.3335, 0.0596], ["N", 0.0, 0.5, 0.0732], ["N", 0.1667, 0.8333, 0.0732], ["N", 0.0, 0.0, 0.0732], ["N", 0.1667, 0.3333, 0.0732], ["N", 0.3333, 0.6667, 0.0732], ["N", 0.3333, 0.1667, 0.0732], ["N", 0.5, 0.5, 0.0732], ["N", 0.6667, 0.8333, 0.0732], ["N", 0.5, 0.0, 0.0732], ["N", 0.6667, 0.3333, 0.0732], ["N", 0.8333, 0.6667, 0.0732], ["N", 0.8333, 0.1667, 0.0732], ["Ga", 0.0, 0.5, 0.1174], ["Ga", 0.1667, 0.8333, 0.1174], ["Ga", 0.0, 0.0, 0.1174], ["Ga", 0.1667, 0.3333, 0.1174], ["Ga", 0.3333, 0.6667, 0.1174], ["Ga", 0.3333, 0.1667, 0.1174], ["Ga", 0.5, 0.5, 0.1174], ["Ga", 0.6667, 0.8333, 0.1174], ["Ga", 0.5, 0.0, 0.1174], ["Ga", 0.6667, 0.3333, 0.1174], ["Ga", 0.8333, 0.6667, 0.1174], ["Ga", 0.8333, 0.1667, 0.1174], ["N", 0.1667, 0.6667, 0.1318], ["N", 0.3333, 1.0, 0.1318], ["N", 0.1667, 0.1667, 0.1318], ["N", 0.3333, 0.5, 0.1318], ["N", 0.5, 0.8333, 0.1318], ["N", 0.5, 0.3333, 0.1318], ["N", 0.6667, 0.6667, 0.1318], ["N", 0.8333, 1.0, 0.1318], ["N", 0.6667, 0.1667, 0.1318], ["N", 0.8333, 0.5, 0.1318], ["N", 0.0, 0.8333, 0.1318], ["N", 1.0, 0.3333, 0.1318], ["Ga", 0.1667, 0.6667, 0.1761], ["Ga", 0.3333, 1.0, 0.1761], ["Ga", 0.1667, 0.1667, 0.1761], ["Ga", 0.3333, 0.5, 0.1761], ["Ga", 0.5, 0.8333, 0.1761], ["Ga", 0.5, 0.3333, 0.1761], ["Ga", 0.6667, 0.6667, 0.1761], ["Ga", 0.8333, 1.0, 0.1761], ["Ga", 0.6667, 0.1667, 0.1761], ["Ga", 0.8333, 0.5, 0.1761], ["Ga", 0.0, 0.8333, 0.1761], ["Ga", 1.0, 0.3333, 0.1761], ["N", 0.0, 0.5, 0.1905], ["N", 0.1667, 0.8333, 0.1905], ["N", 0.0, 0.0, 0.1905], ["N", 0.1667, 0.3333, 0.1905], ["N", 0.3333, 0.6667, 0.1905], ["N", 0.3333, 0.1667, 0.1905], ["N", 0.5, 0.5, 0.1905], ["N", 0.6667, 0.8333, 0.1905], ["N", 0.5, 0.0, 0.1905], ["N", 0.6667, 0.3333, 0.1905], ["N", 0.8333, 0.6667, 0.1905], ["N", 0.8333, 0.1667, 0.1905], ["Ga", 0.0, 0.5, 0.2348], ["Ga", 0.1667, 0.8333, 0.2348], ["Ga", 0.0, 0.0, 0.2348], ["Ga", 0.1667, 0.3333, 0.2348], ["Ga", 0.3333, 0.6667, 0.2348], ["Ga", 0.3333, 0.1667, 0.2348], ["Ga", 0.5, 0.5, 0.2348], ["Ga", 0.6667, 0.8333, 0.2348], ["Ga", 0.5, 0.0, 0.2348], ["Ga", 0.6667, 0.3333, 0.2348], ["Ga", 0.8333, 0.6667, 0.2348], ["Ga", 0.8333, 0.1667, 0.2348], ["N", 0.1667, 0.6667, 0.2492], ["N", 0.3333, 1.0, 0.2492], ["N", 0.1667, 0.1667, 0.2492], ["N", 0.3333, 0.5, 0.2492], ["N", 0.5, 0.8333, 0.2492], ["N", 0.5, 0.3333, 0.2492], ["N", 0.6667, 0.6667, 0.2492], ["N", 0.8333, 1.0, 0.2492], ["N", 0.6667, 0.1667, 0.2492], ["N", 0.8333, 0.5, 0.2492], ["N", 0.0, 0.8333, 0.2492], ["N", 1.0, 0.3333, 0.2492], ["H", 0.3333, 1.0, 0.2723], ["H", 0.1667, 0.1667, 0.2723], ["H", 0.3333, 0.5, 0.2723], ["H", 0.5, 0.8333, 0.2723], ["H", 0.6667, 0.6667, 0.2723], ["H", 0.6667, 0.1667, 0.2723], ["H", 0.8333, 0.5, 0.2723], ["H", 0.0, 0.8333, 0.2723], ["H", 1.0, 0.3333, 0.2723], ["Hf", 0.0072, 0.2099, 0.8386], ["O", 0.9981, 0.6826, 0.7744], ["O", 0.8391, 0.0659, 0.8155], ["Be", 0.4964, 0.3162, 0.7474], ["Be", 0.8162, 0.3336, 0.8272], ["Be", 0.9743, 0.7519, 0.6995], ["O", 0.0281, 0.3202, 0.719], ["O", 0.3795, 0.1194, 0.822], ["O", 0.8969, 0.1965, 0.7666], ["O", 0.3704, 0.17, 0.9534], ["O", 0.8837, 0.6574, 0.9593], ["O", 0.4916, 0.4929, 0.6783], ["Be", 0.6885, 0.506, 0.8052], ["Be", 0.2771, 0.6041, 0.9314], ["O", 0.8671, 0.0268, 0.916], ["Be", 0.024, 0.0436, 0.9298], ["Be", 0.132, 0.9961, 0.7281], ["O", 0.9619, 0.47, 0.9604], ["Hf", 0.3691, 0.0354, 0.865], ["O", 0.2208, 0.9818, 0.769], ["O", 0.9899, 0.0557, 0.6722], ["Be", 0.5375, 0.4325, 0.7048], ["Be", 0.7864, 0.8002, 0.7959], ["O", 0.2154, 0.8397, 0.8093], ["Be", 0.0038, 0.9073, 0.8415], ["Be", 0.8502, 0.9842, 0.8814], ["O", 0.71, 0.7385, 0.7288], ["O", 0.9724, 0.3082, 0.9149], ["O", 0.6467, 0.9876, 0.7694], ["Be", 0.8918, 0.6728, 0.7998], ["O", 0.5667, 0.0472, 0.8665], ["O", 0.3827, 0.7401, 0.7714], ["O", 0.4119, 0.9126, 0.6736], ["O", 0.8224, 0.5314, 0.8216], ["O", 0.687, 0.1431, 0.7221], ["Be", 0.2804, 0.8809, 0.6957], ["Be", 0.1005, 0.5094, 0.8318], ["O", 0.3796, 0.6731, 0.9571], ["O", 0.1549, 0.1946, 0.9251], ["O", 0.1808, 0.3378, 0.6729], ["O", 0.1177, 0.3583, 0.9611], ["O", 0.2417, 0.6297, 0.8179], ["Be", 0.8805, 0.5204, 0.8514], ["Be", 0.3166, 0.1447, 0.7005], ["Be", 0.3009, 0.3019, 0.7322], ["O", 0.996, 0.0204, 0.8628], ["Hf", 0.051, 0.4932, 0.8937], ["Be", 0.6687, 0.2299, 0.878], ["O", 0.4957, 0.8359, 0.9073], ["O", 0.4292, 0.2823, 0.7137], ["Hf", 0.3539, 0.3383, 0.8091], ["Be", 0.5293, 0.7566, 0.9375], ["O", 0.5451, 0.6484, 0.9147], ["Be", 0.8115, 0.9491, 0.9465], ["O", 0.7398, 0.3562, 0.6792], ["O", 0.1275, 0.7898, 0.679], ["O", 0.5151, 0.4662, 0.9599], ["O", 0.2127, 0.8769, 0.9593], ["O", 0.1349, 0.9029, 0.857], ["Be", 0.5488, 0.2455, 0.8263], ["Be", 0.8289, 0.0384, 0.7799], ["O", 0.9134, 0.8073, 0.8179], ["O", 0.7334, 0.6335, 0.7835], ["Be", 0.7459, 0.2218, 0.6918], ["O", 0.8196, 0.1576, 0.6736], ["Be", 0.1424, 0.3269, 0.9276], ["O", 0.282, 0.1313, 0.8874], ["O", 0.5538, 0.3784, 0.8124], ["O", 0.3622, 0.3061, 0.7652], ["Be", 0.2844, 0.568, 0.7877], ["Be", 0.1571, 0.7754, 0.8463], ["O", 0.8171, 0.1924, 0.9623], ["Be", 0.5516, 0.7412, 0.887], ["O", 0.9633, 0.5953, 0.7167], ["O", 0.9214, 0.5605, 0.9114], ["Be", 0.6746, 0.1807, 0.9478], ["O", 0.3045, 0.447, 0.723], ["O", 0.9686, 0.3669, 0.8157], ["O", 0.1725, 0.1525, 0.7201], ["O", 0.5308, 0.8313, 0.7182], ["O", 0.5369, 0.2511, 0.8659], ["Be", 0.5035, 0.5067, 0.9269], ["O", 0.4573, 0.355, 0.913], ["Be", 0.1182, 0.0068, 0.8825], ["Be", 0.1396, 0.1674, 0.684], ["Be", 0.34, 0.8153, 0.9011], ["O", 0.4646, 0.8652, 0.8192], ["Hf", 0.6979, 0.2063, 0.7655], ["Be", 0.961, 0.3279, 0.952], ["O", 0.3991, 0.5346, 0.8028], ["O", 0.8198, 0.365, 0.8636], ["O", 0.8468, 0.6455, 0.6769], ["Be", 0.0711, 0.3755, 0.6869], ["Be", 0.5502, 0.0037, 0.9034], ["O", 0.6984, 0.8577, 0.8708], ["O", 0.1967, 0.6826, 0.9164], ["O", 0.3723, 0.6421, 0.6742], ["O", 0.7084, 0.8647, 0.675], ["Be", 0.4138, 0.7854, 0.6898], ["O", 0.1353, 0.422, 0.8577], ["Be", 0.3156, 0.7777, 0.8007], ["O", 0.3667, 0.3837, 0.8584], ["O", 0.1511, 0.2059, 0.8152], ["O", 0.6646, 0.8514, 0.9583], ["O", 0.5228, 0.0518, 0.9605], ["Be", 0.5173, 0.3308, 0.9462], ["O", 0.2696, 0.7396, 0.7147], ["O", 0.2395, 0.4801, 0.9088], ["Be", 0.3007, 0.2073, 0.9212], ["O", 0.5031, 0.1755, 0.759], ["O", 0.989, 0.8685, 0.7225], ["Be", 0.5016, 0.6526, 0.8243], ["Be", 0.5419, 0.8435, 0.7873], ["Be", 0.165, 0.4149, 0.7376], ["O", 0.0454, 0.6051, 0.8536], ["O", 0.6754, 0.221, 0.8135], ["Be", 0.856, 0.882, 0.7368], ["Be", 0.2815, 0.0022, 0.8014], ["Be", 0.4299, 0.3098, 0.8782], ["Hf", 0.0496, 0.7589, 0.9316], ["O", 0.9517, 0.9778, 0.9613], ["Be", 0.1103, 0.6426, 0.6969], ["O", 0.6754, 0.344, 0.9553], ["Be", 0.9409, 0.5596, 0.7513], ["Be", 0.9837, 0.3646, 0.7776], ["Be", 0.6863, 0.616, 0.7486], ["O", 0.839, 0.1254, 0.8695], ["Hf", 0.6661, 0.9684, 0.8402], ["O", 0.8639, 0.4046, 0.7634], ["O", 0.631, 0.7877, 0.8097], ["Be", 0.6424, 0.785, 0.705], ["O", 0.0481, 0.9193, 0.9126], ["O", 0.8287, 0.018, 0.7215], ["Be", 0.84, 0.0219, 0.6847], ["O", 0.6863, 0.1585, 0.9117], ["O", 0.2582, 0.135, 0.6695], ["O", 0.061, 0.505, 0.6752], ["Be", 0.3467, 0.4916, 0.6884], ["O", 0.855, 0.9177, 0.7715], ["Be", 0.84, 0.513, 0.6914], ["Be", 0.8452, 0.4963, 0.9458], ["Be", 0.666, 0.9884, 0.7307], ["Be", 0.123, 0.8234, 0.7794], ["Be", 0.8387, 0.1585, 0.9054], ["Be", 0.3872, 0.7577, 0.7369], ["Be", 0.3558, 0.0602, 0.7484], ["Be", 0.3046, 0.4768, 0.8704], ["O", 0.6238, 0.469, 0.7354], ["Be", 0.3612, 0.7347, 0.8439], ["O", 0.3009, 0.8097, 0.8648], ["O", 0.2905, 0.0044, 0.7166], ["O", 0.1492, 0.4585, 0.7697], ["O", 0.4356, 0.6542, 0.8579], ["Be", 0.3757, 0.0192, 0.9458], ["O", 0.3845, 0.9776, 0.9104], ["Be", 0.9228, 0.1773, 0.7326]]}, "structure_after_r2scan": {"lattice_angstrom": [[9.567, 5.524, 0.0], [-9.567, 5.524, 0.0], [0.0, 0.0, 44.251]], "sites_fractional": [["Ga", 0.0083, 0.5009, 0.634], ["Ga", 0.1608, 0.8286, 0.6359], ["Ga", 0.9984, 0.0053, 0.6328], ["Ga", 0.1669, 0.331, 0.6301], ["Ga", 0.3367, 0.6611, 0.6335], ["Ga", 0.3263, 0.1637, 0.631], ["Ga", 0.5006, 0.4983, 0.6357], ["Ga", 0.6689, 0.8327, 0.634], ["Ga", 0.4855, 0.986, 0.6351], ["Ga", 0.6755, 0.3339, 0.6362], ["Ga", 0.8331, 0.6645, 0.6354], ["Ga", 0.8289, 0.1618, 0.6316], ["N", 0.1718, 0.6689, 0.6199], ["N", 0.3259, 0.9945, 0.6195], ["N", 0.1632, 0.1662, 0.6159], ["N", 0.3365, 0.4968, 0.6183], ["N", 0.5012, 0.8303, 0.6195], ["N", 0.5047, 0.3319, 0.6218], ["N", 0.6668, 0.6633, 0.6206], ["N", 0.8296, 0.9975, 0.6174], ["N", 0.6562, 0.1598, 0.621], ["N", 0.8386, 0.4996, 0.6202], ["N", 0.9976, 0.8338, 0.621], ["N", 0.9973, 0.3312, 0.6187], ["Ga", 0.1677, 0.6676, 0.5757], ["Ga", 0.3321, 0.9984, 0.5756], ["Ga", 0.1657, 0.1663, 0.5736], ["Ga", 0.3346, 0.5001, 0.5749], ["Ga", 0.5008, 0.8334, 0.5756], ["Ga", 0.5015, 0.334, 0.5764], ["Ga", 0.6668, 0.6664, 0.5761], ["Ga", 0.8328, 0.9994, 0.5746], ["Ga", 0.6641, 0.1656, 0.5761], ["Ga", 0.8341, 0.5, 0.5759], ["Ga", 0.9999, 0.8336, 0.5762], ["Ga", 0.9995, 0.3333, 0.5749], ["N", 0.0, 0.5, 0.5609], ["N", 0.1667, 0.8333, 0.5609], ["N", 0.0, 0.0, 0.5609], ["N", 0.1667, 0.3333, 0.5609], ["N", 0.3333, 0.6667, 0.5609], ["N", 0.3333, 0.1667, 0.5609], ["N", 0.5, 0.5, 0.5609], ["N", 0.6667, 0.8333, 0.5609], ["N", 0.5, 0.0, 0.5609], ["N", 0.6667, 0.3333, 0.5609], ["N", 0.8333, 0.6667, 0.5609], ["N", 0.8333, 0.1667, 0.5609], ["Ga", 0.0, 0.5, 0.5167], ["Ga", 0.1667, 0.8333, 0.5167], ["Ga", 0.0, 0.0, 0.5167], ["Ga", 0.1667, 0.3333, 0.5167], ["Ga", 0.3333, 0.6667, 0.5167], ["Ga", 0.3333, 0.1667, 0.5167], ["Ga", 0.5, 0.5, 0.5167], ["Ga", 0.6667, 0.8333, 0.5167], ["Ga", 0.5, 0.0, 0.5167], ["Ga", 0.6667, 0.3333, 0.5167], ["Ga", 0.8333, 0.6667, 0.5167], ["Ga", 0.8333, 0.1667, 0.5167], ["N", 0.1667, 0.6667, 0.5022], ["N", 0.3333, 1.0, 0.5022], ["N", 0.1667, 0.1667, 0.5022], ["N", 0.3333, 0.5, 0.5022], ["N", 0.5, 0.8333, 0.5022], ["N", 0.5, 0.3333, 0.5022], ["N", 0.6667, 0.6667, 0.5022], ["N", 0.8333, 1.0, 0.5022], ["N", 0.6667, 0.1667, 0.5022], ["N", 0.8333, 0.5, 0.5022], ["N", 0.0, 0.8333, 0.5022], ["N", 1.0, 0.3333, 0.5022], ["Ga", 0.1667, 0.6667, 0.458], ["Ga", 0.3333, 1.0, 0.458], ["Ga", 0.1667, 0.1667, 0.458], ["Ga", 0.3333, 0.5, 0.458], ["Ga", 0.5, 0.8333, 0.458], ["Ga", 0.5, 0.3333, 0.458], ["Ga", 0.6667, 0.6667, 0.458], ["Ga", 0.8333, 1.0, 0.458], ["Ga", 0.6667, 0.1667, 0.458], ["Ga", 0.8333, 0.5, 0.458], ["Ga", 0.0, 0.8333, 0.458], ["Ga", 1.0, 0.3333, 0.458], ["N", 0.0, 0.5, 0.4435], ["N", 0.1667, 0.8333, 0.4435], ["N", 0.0, 0.0, 0.4435], ["N", 0.1667, 0.3333, 0.4435], ["N", 0.3333, 0.6667, 0.4435], ["N", 0.3333, 0.1667, 0.4435], ["N", 0.5, 0.5, 0.4435], ["N", 0.6667, 0.8333, 0.4435], ["N", 0.5, 0.0, 0.4435], ["N", 0.6667, 0.3333, 0.4435], ["N", 0.8333, 0.6667, 0.4435], ["N", 0.8333, 0.1667, 0.4435], ["Ga", 0.0, 0.5, 0.3993], ["Ga", 0.1667, 0.8333, 0.3993], ["Ga", 0.0, 0.0, 0.3993], ["Ga", 0.1667, 0.3333, 0.3993], ["Ga", 0.3333, 0.6667, 0.3993], ["Ga", 0.3333, 0.1667, 0.3993], ["Ga", 0.5, 0.5, 0.3993], ["Ga", 0.6667, 0.8333, 0.3993], ["Ga", 0.5, 0.0, 0.3993], ["Ga", 0.6667, 0.3333, 0.3993], ["Ga", 0.8333, 0.6667, 0.3993], ["Ga", 0.8333, 0.1667, 0.3993], ["N", 0.1667, 0.6667, 0.3848], ["N", 0.3333, 1.0, 0.3848], ["N", 0.1667, 0.1667, 0.3848], ["N", 0.3333, 0.5, 0.3848], ["N", 0.5, 0.8333, 0.3848], ["N", 0.5, 0.3333, 0.3848], ["N", 0.6667, 0.6667, 0.3848], ["N", 0.8333, 1.0, 0.3848], ["N", 0.6667, 0.1667, 0.3848], ["N", 0.8333, 0.5, 0.3848], ["N", 0.0, 0.8333, 0.3848], ["N", 1.0, 0.3333, 0.3848], ["H", 0.3333, 1.0, 0.3618], ["H", 0.1667, 0.1667, 0.3618], ["H", 0.3333, 0.5, 0.3618], ["H", 0.5, 0.8333, 0.3618], ["H", 0.6667, 0.6667, 0.3618], ["H", 0.6667, 0.1667, 0.3618], ["H", 0.8333, 0.5, 0.3618], ["H", 0.0, 0.8333, 0.3618], ["H", 1.0, 0.3333, 0.3618], ["Ga", 0.9978, 0.4978, 0.0015], ["Ga", 0.1747, 0.8407, 0.001], ["Ga", 0.9974, 0.0015, 0.0009], ["Ga", 0.1611, 0.3347, 0.0008], ["Ga", 0.3407, 0.6699, 0.999], ["Ga", 0.3364, 0.1682, 0.9976], ["Ga", 0.5022, 0.4995, 0.9996], ["Ga", 0.6663, 0.8366, 0.9999], ["Ga", 0.5054, 0.0068, 0.001], ["Ga", 0.6693, 0.3362, 0.9998], ["Ga", 0.8395, 0.6699, 0.0001], ["Ga", 0.8309, 0.1688, 0.0032], ["N", 0.1699, 0.668, 0.0128], ["N", 0.3376, 0.0063, 0.015], ["N", 0.1697, 0.1685, 0.0126], ["N", 0.335, 0.5004, 0.0137], ["N", 0.5012, 0.8373, 0.0147], ["N", 0.5005, 0.3319, 0.0141], ["N", 0.6701, 0.6695, 0.0131], ["N", 0.8314, 0.0012, 0.0157], ["N", 0.6667, 0.1723, 0.0164], ["N", 0.8324, 0.5017, 0.0153], ["N", 0.0045, 0.8369, 0.0145], ["N", 0.998, 0.3345, 0.0173], ["Ga", 0.1674, 0.6667, 0.0581], ["Ga", 0.3343, 0.0017, 0.0587], ["Ga", 0.1679, 0.1671, 0.0579], ["Ga", 0.3336, 0.5001, 0.0581], ["Ga", 0.5002, 0.8341, 0.0586], ["Ga", 0.5, 0.3324, 0.0582], ["Ga", 0.6673, 0.6671, 0.058], ["Ga", 0.8327, 1.0, 0.0592], ["Ga", 0.6665, 0.1678, 0.0595], ["Ga", 0.8326, 0.4996, 0.0589], ["Ga", 0.0004, 0.8336, 0.0586], ["Ga", 0.9997, 0.3334, 0.06], ["N", 0.0, 0.5, 0.0732], ["N", 0.1667, 0.8333, 0.0732], ["N", 0.0, 0.0, 0.0732], ["N", 0.1667, 0.3333, 0.0732], ["N", 0.3333, 0.6667, 0.0732], ["N", 0.3333, 0.1667, 0.0732], ["N", 0.5, 0.5, 0.0732], ["N", 0.6667, 0.8333, 0.0732], ["N", 0.5, 0.0, 0.0732], ["N", 0.6667, 0.3333, 0.0732], ["N", 0.8333, 0.6667, 0.0732], ["N", 0.8333, 0.1667, 0.0732], ["Ga", 0.0, 0.5, 0.1174], ["Ga", 0.1667, 0.8333, 0.1174], ["Ga", 0.0, 0.0, 0.1174], ["Ga", 0.1667, 0.3333, 0.1174], ["Ga", 0.3333, 0.6667, 0.1174], ["Ga", 0.3333, 0.1667, 0.1174], ["Ga", 0.5, 0.5, 0.1174], ["Ga", 0.6667, 0.8333, 0.1174], ["Ga", 0.5, 0.0, 0.1174], ["Ga", 0.6667, 0.3333, 0.1174], ["Ga", 0.8333, 0.6667, 0.1174], ["Ga", 0.8333, 0.1667, 0.1174], ["N", 0.1667, 0.6667, 0.1318], ["N", 0.3333, 1.0, 0.1318], ["N", 0.1667, 0.1667, 0.1318], ["N", 0.3333, 0.5, 0.1318], ["N", 0.5, 0.8333, 0.1318], ["N", 0.5, 0.3333, 0.1318], ["N", 0.6667, 0.6667, 0.1318], ["N", 0.8333, 1.0, 0.1318], ["N", 0.6667, 0.1667, 0.1318], ["N", 0.8333, 0.5, 0.1318], ["N", 0.0, 0.8333, 0.1318], ["N", 1.0, 0.3333, 0.1318], ["Ga", 0.1667, 0.6667, 0.1761], ["Ga", 0.3333, 1.0, 0.1761], ["Ga", 0.1667, 0.1667, 0.1761], ["Ga", 0.3333, 0.5, 0.1761], ["Ga", 0.5, 0.8333, 0.1761], ["Ga", 0.5, 0.3333, 0.1761], ["Ga", 0.6667, 0.6667, 0.1761], ["Ga", 0.8333, 1.0, 0.1761], ["Ga", 0.6667, 0.1667, 0.1761], ["Ga", 0.8333, 0.5, 0.1761], ["Ga", 0.0, 0.8333, 0.1761], ["Ga", 1.0, 0.3333, 0.1761], ["N", 0.0, 0.5, 0.1905], ["N", 0.1667, 0.8333, 0.1905], ["N", 0.0, 0.0, 0.1905], ["N", 0.1667, 0.3333, 0.1905], ["N", 0.3333, 0.6667, 0.1905], ["N", 0.3333, 0.1667, 0.1905], ["N", 0.5, 0.5, 0.1905], ["N", 0.6667, 0.8333, 0.1905], ["N", 0.5, 0.0, 0.1905], ["N", 0.6667, 0.3333, 0.1905], ["N", 0.8333, 0.6667, 0.1905], ["N", 0.8333, 0.1667, 0.1905], ["Ga", 0.0, 0.5, 0.2348], ["Ga", 0.1667, 0.8333, 0.2348], ["Ga", 0.0, 0.0, 0.2348], ["Ga", 0.1667, 0.3333, 0.2348], ["Ga", 0.3333, 0.6667, 0.2348], ["Ga", 0.3333, 0.1667, 0.2348], ["Ga", 0.5, 0.5, 0.2348], ["Ga", 0.6667, 0.8333, 0.2348], ["Ga", 0.5, 0.0, 0.2348], ["Ga", 0.6667, 0.3333, 0.2348], ["Ga", 0.8333, 0.6667, 0.2348], ["Ga", 0.8333, 0.1667, 0.2348], ["N", 0.1667, 0.6667, 0.2492], ["N", 0.3333, 1.0, 0.2492], ["N", 0.1667, 0.1667, 0.2492], ["N", 0.3333, 0.5, 0.2492], ["N", 0.5, 0.8333, 0.2492], ["N", 0.5, 0.3333, 0.2492], ["N", 0.6667, 0.6667, 0.2492], ["N", 0.8333, 1.0, 0.2492], ["N", 0.6667, 0.1667, 0.2492], ["N", 0.8333, 0.5, 0.2492], ["N", 0.0, 0.8333, 0.2492], ["N", 1.0, 0.3333, 0.2492], ["H", 0.3333, 1.0, 0.2723], ["H", 0.1667, 0.1667, 0.2723], ["H", 0.3333, 0.5, 0.2723], ["H", 0.5, 0.8333, 0.2723], ["H", 0.6667, 0.6667, 0.2723], ["H", 0.6667, 0.1667, 0.2723], ["H", 0.8333, 0.5, 0.2723], ["H", 0.0, 0.8333, 0.2723], ["H", 1.0, 0.3333, 0.2723], ["Hf", 0.0215, 0.2057, 0.8406], ["O", 0.9975, 0.6823, 0.7746], ["O", 0.855, 0.0671, 0.8158], ["Be", 0.4993, 0.3149, 0.745], ["Be", 0.822, 0.3065, 0.831], ["Be", 0.9681, 0.7483, 0.6987], ["O", 0.0206, 0.3191, 0.7184], ["O", 0.386, 0.113, 0.8219], ["O", 0.8975, 0.1954, 0.7669], ["O", 0.3687, 0.1703, 0.9531], ["O", 0.8837, 0.6557, 0.9596], ["O", 0.4893, 0.4965, 0.6778], ["Be", 0.6938, 0.5059, 0.8051], ["Be", 0.2708, 0.6119, 0.9339], ["O", 0.8636, 0.0247, 0.9154], ["Be", 0.024, 0.045, 0.9294], ["Be", 0.1243, 0.9962, 0.7233], ["O", 0.9611, 0.4656, 0.9605], ["Hf", 0.3682, 0.0304, 0.8654], ["O", 0.2336, 0.9742, 0.7702], ["O", 0.9865, 0.0563, 0.6717], ["Be", 0.5369, 0.4354, 0.7036], ["Be", 0.7882, 0.8026, 0.7947], ["O", 0.2132, 0.8292, 0.8106], ["Be", 0.0048, 0.9045, 0.8418], ["Be", 0.8466, 0.9826, 0.881], ["O", 0.7042, 0.7378, 0.729], ["O", 0.9645, 0.3035, 0.9151], ["O", 0.6271, 0.9857, 0.7683], ["Be", 0.8939, 0.6775, 0.8005], ["O", 0.565, 0.0407, 0.8664], ["O", 0.3783, 0.7327, 0.7712], ["O", 0.4074, 0.913, 0.6735], ["O", 0.8245, 0.5469, 0.8237], ["O", 0.7162, 0.1595, 0.7234], ["Be", 0.2747, 0.8795, 0.6955], ["Be", 0.1049, 0.5036, 0.8332], ["O", 0.381, 0.6792, 0.958], ["O", 0.1543, 0.1956, 0.9234], ["O", 0.1764, 0.3375, 0.6723], ["O", 0.101, 0.3343, 0.9627], ["O", 0.2439, 0.6216, 0.8181], ["Be", 0.8818, 0.5147, 0.851], ["Be", 0.3136, 0.1462, 0.6994], ["Be", 0.2998, 0.3022, 0.7308], ["O", 0.9977, 0.018, 0.8633], ["Hf", 0.0543, 0.4915, 0.8955], ["Be", 0.6688, 0.2283, 0.8788], ["O", 0.4948, 0.8339, 0.9072], ["O", 0.4293, 0.2836, 0.7117], ["Hf", 0.3635, 0.331, 0.807], ["Be", 0.5284, 0.7559, 0.9375], ["O", 0.5451, 0.6478, 0.9142], ["Be", 0.811, 0.9518, 0.9465], ["O", 0.7365, 0.3542, 0.6789], ["O", 0.1221, 0.787, 0.6788], ["O", 0.5111, 0.4646, 0.9596], ["O", 0.2105, 0.8787, 0.9595], ["O", 0.1337, 0.897, 0.8576], ["Be", 0.5545, 0.2388, 0.8272], ["Be", 0.8703, 0.054, 0.7811], ["O", 0.917, 0.8154, 0.8168], ["O", 0.7335, 0.6328, 0.783], ["Be", 0.7494, 0.2255, 0.6912], ["O", 0.8124, 0.1523, 0.6729], ["Be", 0.1401, 0.3256, 0.9295], ["O", 0.282, 0.1297, 0.8867], ["O", 0.5639, 0.3671, 0.8096], ["O", 0.3634, 0.3024, 0.7632], ["Be", 0.284, 0.5601, 0.7874], ["Be", 0.1566, 0.7678, 0.8471], ["O", 0.8102, 0.1864, 0.9624], ["Be", 0.5538, 0.7421, 0.8867], ["O", 0.9573, 0.5909, 0.7171], ["O", 0.9224, 0.5591, 0.9118], ["Be", 0.6706, 0.1773, 0.948], ["O", 0.299, 0.4448, 0.7225], ["O", 0.9734, 0.3594, 0.8176], ["O", 0.1705, 0.1543, 0.7187], ["O", 0.5263, 0.8319, 0.7179], ["O", 0.539, 0.2483, 0.8659], ["Be", 0.5022, 0.5061, 0.9266], ["O", 0.4571, 0.355, 0.9123], ["Be", 0.119, 0.0037, 0.8829], ["Be", 0.1357, 0.1706, 0.683], ["Be", 0.3394, 0.8149, 0.9015], ["O", 0.4634, 0.8603, 0.8191], ["Hf", 0.6955, 0.2034, 0.7672], ["Be", 0.9544, 0.3199, 0.9525], ["O", 0.4029, 0.5283, 0.8019], ["O", 0.8184, 0.3598, 0.8639], ["O", 0.8417, 0.6411, 0.6766], ["Be", 0.0684, 0.3763, 0.6866], ["Be", 0.5499, 0.0008, 0.903], ["O", 0.6966, 0.8595, 0.8693], ["O", 0.1964, 0.6905, 0.9172], ["O", 0.3673, 0.6427, 0.6742], ["O", 0.7049, 0.8621, 0.6746], ["Be", 0.4089, 0.7855, 0.6898], ["O", 0.1513, 0.4215, 0.8586], ["Be", 0.313, 0.7683, 0.801], ["O", 0.3818, 0.383, 0.8556], ["O", 0.1602, 0.2038, 0.8148], ["O", 0.6645, 0.851, 0.9581], ["O", 0.5197, 0.0505, 0.9605], ["Be", 0.5157, 0.33, 0.9464], ["O", 0.2656, 0.7403, 0.7148], ["O", 0.2231, 0.4812, 0.9149], ["Be", 0.3002, 0.2077, 0.9203], ["O", 0.5061, 0.175, 0.7561], ["O", 0.9826, 0.8678, 0.7203], ["Be", 0.508, 0.6533, 0.8222], ["Be", 0.5381, 0.843, 0.7863], ["Be", 0.1571, 0.4077, 0.7374], ["O", 0.0483, 0.5963, 0.8541], ["O", 0.6798, 0.2029, 0.8159], ["Be", 0.852, 0.8836, 0.7355], ["Be", 0.2894, 0.9917, 0.8023], ["Be", 0.4373, 0.31, 0.8776], ["Hf", 0.0481, 0.7593, 0.9318], ["O", 0.952, 0.9809, 0.961], ["Be", 0.105, 0.6404, 0.6969], ["O", 0.6733, 0.3428, 0.9551], ["Be", 0.9382, 0.5567, 0.7521], ["Be", 0.9831, 0.361, 0.779], ["Be", 0.6845, 0.6149, 0.7482], ["O", 0.8405, 0.1269, 0.8687], ["Hf", 0.6705, 0.9743, 0.8381], ["O", 0.8633, 0.4038, 0.7658], ["O", 0.6334, 0.7902, 0.8077], ["Be", 0.6391, 0.7863, 0.7049], ["O", 0.0488, 0.9204, 0.9129], ["O", 0.8213, 0.0124, 0.721], ["Be", 0.8353, 0.0188, 0.6843], ["O", 0.6835, 0.1552, 0.9116], ["O", 0.2541, 0.135, 0.6686], ["O", 0.058, 0.5051, 0.675], ["Be", 0.3451, 0.4946, 0.6882], ["O", 0.8612, 0.9207, 0.7704], ["Be", 0.8332, 0.5097, 0.6918], ["Be", 0.8468, 0.4963, 0.9458], ["Be", 0.663, 0.9851, 0.7319], ["Be", 0.126, 0.8194, 0.7799], ["Be", 0.836, 0.1568, 0.905], ["Be", 0.3827, 0.7566, 0.7369], ["Be", 0.3537, 0.0573, 0.7476], ["Be", 0.3229, 0.4809, 0.8617], ["O", 0.6246, 0.4694, 0.734], ["Be", 0.3648, 0.7328, 0.8439], ["O", 0.3017, 0.8045, 0.8651], ["O", 0.283, 0.0048, 0.7158], ["O", 0.1468, 0.4517, 0.7699], ["O", 0.4401, 0.6497, 0.8562], ["Be", 0.3737, 0.0191, 0.9459], ["O", 0.385, 0.9776, 0.9105], ["Be", 0.8947, 0.1797, 0.7308]]}, "definitions": "The barrier for holes is the channel's valence edge less the insulator's, and that for electrons is the insulator's conduction edge less the channel's. By our own rule, the glass's valence edge passes over one filled level for every 20 anions, which in oxides usually puts it 0.2 to 0.7 eV under the highest, and with nitrogen can put it further. Its conduction edge passes over up to as many empty levels that are spread over fewer than ten atoms.", "run_times": ["r²SCAN and HSE06 on the channel's crystal (4 atoms): 11 s on 16 vCPUs (Intel Xeon).", "melt, quench and vibrations of the glass with PET-MAD, 6 runs (141 atoms): 4,063 to 6,472 s each on 4 vCPUs (AMD EPYC).", "r²SCAN relaxation of the glass in the DFT code, 6 runs (141 atoms): 141 to 442 s each on 16 vCPUs (AMD EPYC, Intel Xeon).", "levels of the glass in the DFT code, once with HSE06 and twice with dielectric-dependent PBE0, 6 runs (141 atoms): 190 to 374 s each on 16 vCPUs (AMD EPYC).", "melt and quench of the insulator on the channel with PET-MAD, 10 runs (324 atoms): 1,219 to 5,759 s each on 16 vCPUs (AMD EPYC, Intel Xeon).", "r²SCAN relaxation of the stack in the DFT code, 10 runs (414 atoms): 370 to 693 s each on 16 vCPUs (AMD EPYC, Intel Xeon)."]}